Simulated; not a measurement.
{"formula": "Li2Mn2(SO4)3", "space_group": "C2/c", "property": "magnetic ground state among collinear orders", "method": {"name": "r²SCAN+U (U = 1.7 eV on Mn)", "program": "dft", "known_error": "On oxides and halides with a U in our tests, it told rightly whether a magnet has a net moment or is an antiferromagnet in 158 of 184, missed measured ordered moments by 0.3 μB on average, and gave an order to 10 of 11 that really have none. Its competing phases and elements may have used any of our builds. Put on one zero, their energies agreed within 0.13 meV per atom in nine of ten, but about one magnetic run in fifty ended in another state."}, "notes": ["The moments are spins alone, and a site's is that within a sphere whose radius is about 0.4 of its atom's shortest bond.", "In our tests on oxides of divalent Mn or Ni, the gap in r²SCAN with a U was mostly too narrow, by up to 1.8 eV."], "caution": "Some of these results are doubtful; see the notes after them.", "values": {"magnetic_order": "antiferromagnetic", "kind_of_order_is_decided_in_this_method": true, "net_moment_μB_per_formula_unit": 0.0, "site_moments_μB": {"Mn": [4.22, -4.22]}, "list_of_orders": [{"order": "the ground state's order (spins opposed in all of the Mn–Mn pairs at 3.63 Å, none at 4.29 Å and all at 5.32 Å)", "energy_meV_per_magnetic_atom": -3.7}, {"order": "spins opposed in none of the Mn–Mn pairs at 3.63 Å, all at 4.29 Å and none at 5.32 Å", "energy_meV_per_magnetic_atom": -3.7}, {"order": "spins opposed in all of the Mn–Mn pairs at 3.63 Å, all at 4.29 Å and none at 5.32 Å", "energy_meV_per_magnetic_atom": -2.9}, {"order": "spins opposed in none of the Mn–Mn pairs at 3.63 Å, none at 4.29 Å and all at 5.32 Å", "energy_meV_per_magnetic_atom": -2.8}, {"order": "parallel spins", "energy_meV_per_magnetic_atom": 0}]}, "structure": {"cell": {"a": 13.268, "b": 8.803, "c": 8.8, "beta": 116.5}, "sites": [["Li", "8f", 0.2262, 0.1028, 0.0473], ["Mn", "8f", 0.1176, 0.2512, 0.5143], ["S", "4e", 0, 0.9352, 0.25], ["S", "8f", 0.1495, 0.3964, 0.1815], ["O", "8f", 0.0285, 0.3789, 0.1192], ["O", "8f", 0.0607, 0.1599, 0.6819], ["O", "8f", 0.0849, 0.0313, 0.387], ["O", "8f", 0.1832, 0.4415, 0.6964], ["O", "8f", 0.1901, 0.3158, 0.0732], ["O", "8f", 0.2066, 0.3349, 0.3603]], "relaxed_in": "r²SCAN+U (U = 1.7 eV on Mn)", "starting_structure": "a calculated one from the Materials Project"}, "ground_state": {"method": "r²SCAN+U", "program": "dft", "energy_above_hull_meV_per_atom": 13}, "notes_on_the_results": {"notes": ["By their coarse meshes of k-points, the list's energies can be several meV off.", "Spins are opposed in all of the Mn–Mn pairs at 3.63 Å and in none at 4.29 Å. The spins form (110) layers 1.7 to 1.9 Å apart, two up and two down.", "This is the lowest state found from ten collinear starts. The list's distances and energies, per Mn, are from rougher runs with fewer k-points, on the structure relaxed from parallel spins. With the full k-points, and relaxed only where that promised a gain, this state lies 3.7 meV per Mn below parallel spins. Relaxing this order promised next to no gain, so its structure is the one to which the parallel start relaxed. In rougher runs, whose k-points may differ, another magnetic order lies only 1.3 meV per Mn above the one that is given, and has a gap in r²SCAN+U that is about 0.4 eV narrower. The list leaves out further states, from −2.4 up."]}}